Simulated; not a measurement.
{"formula": "Li2MnZrS4", "space_group": "P2/m", "property": "orbital make-up of the electronic states", "method": {"name": "r²SCAN, with Löwdin's projections of the states", "program": "our DFT code", "known_error": "In our tests on 61 crystals, our DFT code and VASP agreed within 0.05 eV on a centre and 1 point on a share nine times in ten, but another choice of orbitals often changes a share by 10 to 60% of itself, and typically moves a centre by 0.1 eV, or by 0.3 for an early metal's d and 0.7 for a metal's p."}, "notes": ["Our DFT code projects the states on free atoms' orbitals, made orthogonal by Löwdin's method, and our own script averages over energy, so counts and shares are approximate.", "A shell's centre is the mean energy of the middle 80% of its filled states, over all its element's atoms, and its marks are the means around their 10% and 90% points. Its count includes its share of the bonds, so a formally empty shell has one too.", "Energies are from the valence-band top, and states are counted down to −12 eV, or −17 for Zr 4d and S 3p. A shell may have gaps between its marks, so its centre is a mean and needn't be a level. Weight in a distant band can pull a mark far out, and the centre too.", "The shares of the highest filled and the lowest empty state are means over any states that are degenerate with them. Those within 0.3 eV can differ, since a flatter band nearby can outweigh that state.", "The rest of the states lies in shells that aren't named, such as most elements' outer s, or in no orbital, as between the atoms. Most metals' empty p shells aren't projected on, so their neighbours' counts and shares take in part of that weight.", "The remaining notes are on the crystal's structure and ground state.", "r²SCAN can choose the wrong magnetic order, or give one to a crystal that really has none."], "caution": "The crystal's structure or ground state is in some doubt; see the notes after the results.", "values": {"filled_shells": {"Mn 3d": {"electrons_per_atom": 5.3, "centre_eV": -2.84, "lower_mark_eV": -4.3, "upper_mark_eV": -0.9}, "Zr 4d": {"electrons_per_atom": 2.6, "centre_eV": null, "lower_mark_eV": null, "upper_mark_eV": -2.1}, "S 3p": {"electrons_per_atom": 5.0, "centre_eV": -3.24, "lower_mark_eV": -4.9, "upper_mark_eV": -1.4}}, "shares_within_0.3_eV_of_the_valence_band_top_percent": {"S 3p": 54, "Mn 3d": 31, "Zr 4d": 13, "the rest": 3}, "shares_within_0.3_eV_of_the_conduction_band_bottom_percent": {"Zr 4d": 78, "S 3p": 13, "Mn 3d": 1, "the rest": 8}, "shares_of_the_highest_filled_state_percent": {"S 3p": 57, "Mn 3d": 28, "Zr 4d": 13, "the rest": 2}, "shares_of_the_lowest_empty_state_percent": {"Zr 4d": 80, "S 3p": 9, "Mn 3d": 2, "the rest": 9}}, "structure": {"cell": {"a": 6.373, "b": 3.693, "c": 6.428, "beta": 109.22}, "sites": [["Li", "1a", 0, 0, 0], ["Li", "1e", 0.5, 0.5, 0], ["Mn", "1f", 0, 0.5, 0.5], ["Zr", "1g", 0.5, 0, 0.5], ["S", "2m", 0.2469, 0, 0.7356], ["S", "2n", 0.2586, 0.5, 0.2551]], "relaxed_in": "r²SCAN", "starting_structure": "a calculated one from the Alexandria database"}, "ground_state": {"method": "r²SCAN", "program": "our DFT code", "energy_above_hull_meV_per_atom": 30, "magnetic_order": "antiferromagnetic"}, "notes_on_the_results": {"notes": ["Part of Zr 4d lies far down, among the s bands, which pull its lower mark down to −11.0 eV, and can pull its centre too, which comes out at −4.42 eV, so neither is given as a value.", "The remaining notes are on the crystal's structure and ground state.", "Calculated moments can open a gap as narrow as this crystal's in one that is really a metal, as r²SCAN's do in TaSe₂, though a real gap may also be wider."]}, "run_times": {"this_property": ["Our DFT code, r²SCAN single point with density of states (16 atoms, 100 k-points, 648-point k-mesh for the density of states, spin-polarised): 48 s on 16 vCPUs (Intel Xeon)."]}}